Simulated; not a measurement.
{"series": "Capture at the levels of Fe_Ti in rutile TiO₂", "what_changes": "the charge", "about": "These values are gathered from the members' own records, and the series may have further members that aren't given here. A pair of members is compared in the methods that have both. The methods disagree on it if two put it in opposite orders, each by more than any stated margin, and it's otherwise too close to tell if one is within that margin. Signs are counted likewise. A percentage is null where the mean size is within the margin. Agreement between methods doesn't show that they're right.", "quantities": [{"quantity": "the level above the valence band, in eV", "methods_and_checks": ["DFT, in supercells of 120 to 224 sites, with the screened hybrid HSE06, r²SCAN with 1/ε∞ of exact exchange (DD-r²SCAN), the middle-range hybrid HISS and plain r²SCAN. Each has its own band edges and its own curves, along the line between the two charges' minima. A small v is a vacancy. HSE06's levels passed their lab check, missing 55 measured ones, mostly in Si, Ge and GaN, by 0.13 eV on average (10% of the gap), while HISS's and r²SCAN's failed it. HSE06's differences within a host missed by 0.14 eV, nearly their own mean size, its only three in oxides were about 0.4 eV too shallow, and no gate oxide or silicon nitride was checked."], "members": [{"member": "(+2/+1)", "note": "+1 is never the stable charge. Its own record has further notes.", "DD-r²SCAN": 0.46, "HISS": 0.86}, {"member": "(+1/0)", "note": "+1 is never the stable charge. Its own record has further notes.", "HSE06": 0.37, "DD-r²SCAN": 0.5, "HISS": 0.46, "r²SCAN": 0.37}, {"member": "(0/-1)", "note": "Its own record has further notes.", "HSE06": 0.62, "DD-r²SCAN": 0.71, "HISS": 0.71, "r²SCAN": 0.59}, {"member": "(-1/-2)", "note": "Its own record has further notes.", "HSE06": 2.59, "DD-r²SCAN": 2.77, "HISS": 2.93, "r²SCAN": 1.98}]}, {"quantity": "the mean of the two charges' relaxation energies, in eV", "methods_and_checks": ["DFT, in supercells of 120 to 224 sites, with the screened hybrid HSE06, r²SCAN with 1/ε∞ of exact exchange (DD-r²SCAN), the middle-range hybrid HISS and plain r²SCAN. Each has its own band edges and its own curves, along the line between the two charges' minima. A small v is a vacancy. These missed their lab check: 20 in HSE06, mostly in GaN, were too large by 0.17 eV on average (53% of their mean), as an offset and not a factor, though changes within a host were good to 28%."], "members": [{"member": "(+2/+1)", "note": "+1 is never the stable charge. Its own record has further notes. HSE06's and DD-r²SCAN's rest on an extended curve.", "HSE06": 0.86, "DD-r²SCAN": 0.91, "HISS": 1.15}, {"member": "(+1/0)", "note": "+1 is never the stable charge. Its own record has further notes. HSE06's, DD-r²SCAN's, HISS's and r²SCAN's rest on an extended curve.", "HSE06": 1.15, "DD-r²SCAN": 1.09, "HISS": 1.23, "r²SCAN": 0.9}, {"member": "(0/-1)", "note": "Its own record has further notes. HSE06's and DD-r²SCAN's rest on an extended curve.", "HSE06": 1.21, "DD-r²SCAN": 1.16, "HISS": 1.28, "r²SCAN": 1.02}, {"member": "(-1/-2)", "note": "Its own record has further notes. DD-r²SCAN's and r²SCAN's rest on an extended curve.", "HSE06": 0.85, "HISS": 0.96, "r²SCAN": 0.55}]}, {"quantity": "the classical barrier to capturing an electron, in eV, where the level is in the gap and the curves give one under 2.5", "methods_and_checks": ["DFT, in supercells of 120 to 224 sites, with the screened hybrid HSE06, r²SCAN with 1/ε∞ of exact exchange (DD-r²SCAN), the middle-range hybrid HISS and plain r²SCAN. Each has its own band edges and its own curves, along the line between the two charges' minima. A small v is a vacancy. These missed their lab check: half of 16 in HSE06 were 0.12 to 2.3 eV where the measured activation energy is under 0.09, so a high one doesn't show that the real capture is slow."], "members": [{"member": "(+2/+1)", "note": "+1 is never the stable charge. Its own record has further notes. HISS's rests on an extended curve."}, {"member": "(+1/0)", "note": "+1 is never the stable charge. Its own record has further notes. HSE06's, DD-r²SCAN's and HISS's rest on an extended curve."}, {"member": "(0/-1)", "note": "Its own record has further notes. DD-r²SCAN's and r²SCAN's rest on an extended curve.", "r²SCAN": 0.05}, {"member": "(-1/-2)", "note": "Its own record has further notes. HSE06's, DD-r²SCAN's, HISS's and r²SCAN's rest on an extended curve.", "HSE06": 0.0, "DD-r²SCAN": 0.0, "HISS": 0.02, "r²SCAN": 0.03}]}, {"quantity": "the classical barrier to capturing a hole, in eV, where the level is in the gap and the curves give one under 2.5", "methods_and_checks": ["DFT, in supercells of 120 to 224 sites, with the screened hybrid HSE06, r²SCAN with 1/ε∞ of exact exchange (DD-r²SCAN), the middle-range hybrid HISS and plain r²SCAN. Each has its own band edges and its own curves, along the line between the two charges' minima. A small v is a vacancy. These missed their lab check: half of 16 in HSE06 were 0.12 to 2.3 eV where the measured activation energy is under 0.09, so a high one doesn't show that the real capture is slow."], "members": [{"member": "(+2/+1)", "note": "+1 is never the stable charge. Its own record has further notes. HSE06's, DD-r²SCAN's and HISS's rest on an extended curve.", "HSE06": 0.06, "DD-r²SCAN": 0.05, "HISS": 0.02}, {"member": "(+1/0)", "note": "+1 is never the stable charge. Its own record has further notes. DD-r²SCAN's rests on an extended curve.", "DD-r²SCAN": 0.07, "r²SCAN": 0.07}, {"member": "(0/-1)", "note": "Its own record has further notes. HSE06's, DD-r²SCAN's and r²SCAN's rest on an extended curve.", "HSE06": 0.06, "DD-r²SCAN": 0.03, "HISS": 0.05, "r²SCAN": 0.04}, {"member": "(-1/-2)", "note": "Its own record has further notes."}]}]}